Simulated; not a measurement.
{"formula": "Ca4In3Si", "space_group": "Pmm2", "property": "relaxed structure and formation energy", "method": {"name": "r²SCAN", "program": "dft", "known_error": "On alloys and other crystals with few anions or none in our tests, it missed measured formation enthalpies by 0.05 eV per atom and volumes by 1.5% on average. Its competing phases and elements may have used any of our builds. Put on one zero, their energies agreed within 0.13 meV per atom in nine of ten, but about one magnetic run in fifty ended in another state."}, "notes": ["A learned potential took the relaxation's first steps, and DFT finished it. No distortion of lower symmetry was looked for, except any that an order of spins or orbitals brings, so the crystal may be unstable against one.", "The hull is built from a list of measured and predicted phases of these elements, in the same method. Most of those were relaxed by a learned potential and then loosely by DFT, which in a few left the potential's cell as it was.", "The states at the Fermi level are averaged over about 0.1 eV.", "A label such as Ca1 counts that element's sites, in the structure's order.", "The formation energy is relative to fcc Ca, tetragonal In and diamond Si.", "Our list of phases has no other structure of this formula, so none was compared."], "structure": {"cell": {"a": 4.488, "b": 4.444, "c": 11.665}, "sites": [["Ca", "1a", 0, 0, 0], ["Ca", "1b", 0, 0.5, 0.4905], ["Ca", "1c", 0.5, 0, 0.2678], ["Ca", "1d", 0.5, 0.5, 0.7942], ["In", "1a", 0, 0, 0.7177], ["In", "1b", 0, 0.5, 0.2048], ["In", "1c", 0.5, 0, 0.5583], ["Si", "1d", 0.5, 0.5, 0.0644]], "relaxed_in": "r²SCAN", "before_relaxation": {"source": "a guess, made by putting other elements into a known structure and scaling its cell", "space_group": "Pmm2", "cell": {"a": 4.285, "b": 4.669, "c": 11.667}, "sites": [["Ca", "1a", 0, 0, 0], ["Ca", "1b", 0, 0.5, 0.4954], ["Ca", "1c", 0.5, 0, 0.2769], ["Ca", "1d", 0.5, 0.5, 0.7868], ["In", "1a", 0, 0, 0.7112], ["In", "1b", 0, 0.5, 0.2046], ["In", "1c", 0.5, 0, 0.5681], ["Si", "1d", 0.5, 0.5, 0.071]]}}, "values": {"formation_energy_eV_per_atom": -0.535, "energy_above_hull_meV_per_atom": 57, "cohesive_energy_eV_per_atom": 3.06, "band_gap_eV": 0.0, "states_at_fermi_level_per_eV_per_atom": 0.49, "unenhanced_sommerfeld_coefficient_mJ_per_K2_per_mol_of_atoms": 1.15, "density_g_per_cm3": 3.8, "volume_Å3_per_atom": 29.08, "magnetic_order": "none", "dimensions_of_bonding": 3, "is_polar": true, "nearest_neighbours_Å": {"In–Si": 2.78, "In–In": 2.91, "Ca–Si": 3.15, "Ca–In": 3.24}, "neighbours": {"Ca1": "4 Si at 3.25 Å, 3 In (2 at 3.26 and 1 at 3.29 Å) and 6 Ca (2 at 3.85 and 4 at 3.97 Å)", "Ca2": "7 In (4 at 3.26, 1 at 3.33 and 2 at 3.46 Å) and 6 Ca (4 at 4.09 and 2 at 4.19 Å)", "Ca3": "5 In (4 at 3.24 and 1 at 3.39 Å), 2 Si at 3.25 Å and 6 Ca (2 at 3.85 and 4 at 4.09 Å)", "Ca4": "1 Si at 3.15 Å, 6 In (4 at 3.28 and 2 at 3.54 Å) and 4 Ca at 3.97 Å", "In1 and In3": "2 In at 2.91 Å (101° apart) and 7 Ca at 3.26 to 3.54 Å", "In2": "2 Si at 2.78 Å (108° apart) and 7 Ca (4 at 3.24, 2 at 3.26 and 1 at 3.33 Å)", "Si": "2 In at 2.78 Å (108° apart) and 7 Ca (1 at 3.15 and 6 at 3.25 Å)"}, "lowest_mixture_of_other_formulas": [{"formula": "CaIn", "space_group": "I4/mmm", "share_of_atoms": 0.75, "formation_energy_eV_per_atom": -0.586, "structure_is_from": "the Materials Project"}, {"formula": "CaSi", "space_group": "Cmcm", "share_of_atoms": 0.25, "formation_energy_eV_per_atom": -0.609, "structure_is_from": "the Materials Project"}], "energy_above_that_mixture_meV_per_atom": 57}, "notes_on_the_results": {"notes": ["No moments survive from a start with parallel spins."]}, "run_times": {"relaxation_and_ground_state": ["The learned potential PET-MAD, first guess at the structure, which DFT may not use (8 atoms): 12 s on 4 vCPUs (AMD EPYC).", "r²SCAN single point, 4 runs (8 atoms): from 13 s (128 k-points, light settings) to 32 s (384 k-points) on 4 vCPUs (AMD EPYC), summing to 76 s.", "r²SCAN relaxation (8 atoms, 196 k-points, 6 steps): 17 s on 16 vCPUs (AMD EPYC).", "r²SCAN single point with band energies (8 atoms, 196 k-points, bands at 186 k-points): 13 s on 16 vCPUs (AMD EPYC).", "Together these used 14 vCPU-minutes."]}}